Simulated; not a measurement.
{"formula": "Sc3Mn2Ga9", "space_group": "Immm", "property": "relaxed structure and formation energy", "method": {"name": "r²SCAN", "program": "dft", "known_error": "On magnetic metals in our tests, it missed measured formation enthalpies by 0.08 eV per atom and volumes by 2% on average. Its competing phases and elements may have used any of our builds. Put on one zero, their energies agreed within 0.13 meV per atom in nine of ten, but about one magnetic run in fifty ended in another state."}, "notes": ["The hull is built from a list of measured and predicted phases of these elements, in the same method. Most of those were relaxed by a learned potential and then loosely by DFT, which in a few left the potential's cell as it was.", "In our tests the cohesive energies of 22 transition metals missed by 0.4 eV per atom on average, and a compound carries its elements' errors in proportion.", "The states at the Fermi level are averaged over about 0.1 eV.", "A label such as Sc1 counts that element's sites, in the structure's order.", "The formation energy is relative to hcp Sc (ferromagnetic in r²SCAN, unlike the real metal; the moments lower that metal by about 40 meV per Sc atom), antiferromagnetic δ-Mn (lower in r²SCAN than its usual form) and α-Ga.", "Our list of phases has no other structure of this formula, so none was compared.", "r²SCAN can give a metal moments that are too large, or that the real one lacks, and can choose the wrong order."], "values": {"formation_energy_eV_per_atom": -0.468, "energy_above_hull_meV_per_atom": 13, "cohesive_energy_eV_per_atom": 3.62, "band_gap_eV": 0.0, "states_at_fermi_level_per_eV_per_atom": 0.32, "unenhanced_sommerfeld_coefficient_mJ_per_K2_per_mol_of_atoms": 0.76, "density_g_per_cm3": 6.23, "volume_Å3_per_atom": 16.61, "magnetic_order": "antiferromagnetic", "kind_of_order_is_decided_in_this_method": true, "net_moment_μB_per_formula_unit": 0.0, "dimensions_of_bonding": 3, "is_polar": false, "nearest_neighbours_Å": {"Ga–Ga": 2.47, "Mn–Ga": 2.59, "Sc–Ga": 2.95}, "neighbours": {"Sc1": "12 Ga (8 at 3.02 and 4 at 3.16 Å) and 2 Sc at 3.64 Å", "Sc2": "14 Ga at 2.95 to 3.46 Å, 2 Mn at 2.96 Å and 1 Sc at 3.64 Å", "Mn": "8 Ga (4 at 2.59 and 4 at 2.68 Å) and 2 Sc at 2.96 Å", "Ga1": "4 Mn at 2.59 Å, 4 Ga at 2.60 Å and 4 Sc at 3.23 Å", "Ga2": "4 Ga (2 at 2.50, 1 at 2.60 and 1 at 2.69 Å), 2 Mn at 2.68 Å and 4 Sc (2 at 2.95, 1 at 3.16 and 1 at 3.30 Å)", "Ga3": "4 Ga (1 at 2.47, 2 at 2.50 and 1 at 2.69 Å), 1 Mn at 2.59 Å and 4 Sc (2 at 2.98 and 2 at 3.02 Å)"}, "shortest_distances_of_other_pairs_Å": {"Mn–Mn": 3.18}, "lowest_mixture_of_other_formulas": [{"formula": "ScGa2", "space_group": "Imma", "share_of_atoms": 0.429, "formation_energy_eV_per_atom": -0.624, "structure_is_from": "the Materials Project"}, {"formula": "MnGa", "space_group": "P4/mmm", "share_of_atoms": 0.286, "formation_energy_eV_per_atom": -0.236, "structure_is_from": "the Materials Project"}, {"formula": "ScGa3", "space_group": "Pm-3m", "share_of_atoms": 0.286, "formation_energy_eV_per_atom": -0.513, "structure_is_from": "the Materials Project"}], "energy_above_that_mixture_meV_per_atom": 13}, "structure": {"cell": {"a": 4.086, "b": 9.27, "c": 12.279}, "sites": [["Sc", "2a", 0, 0, 0], ["Sc", "4i", 0, 0, 0.2965], ["Mn", "4h", 0, 0.1713, 0.5], ["Ga", "2d", 0.5, 0, 0.5], ["Ga", "8l", 0, 0.2876, 0.1382], ["Ga", "8l", 0, 0.3666, 0.3489]], "relaxed_in": "r²SCAN", "before_relaxation": {"source": "a guess, made by putting other elements into a known structure and scaling its cell", "space_group": "Immm", "cell": {"a": 4.063, "b": 9.75, "c": 11.848}, "sites": [["Sc", "2a", 0, 0, 0], ["Sc", "4i", 0, 0, 0.3134], ["Mn", "4h", 0, 0.1981, 0.5], ["Ga", "2d", 0.5, 0, 0.5], ["Ga", "8l", 0, 0.2858, 0.1313], ["Ga", "8l", 0, 0.3718, 0.3463]]}}, "notes_on_the_results": {"notes": ["DFT reaches this structure both by itself and after a learned potential has taken the relaxation's first steps. No distortion of lower symmetry was looked for, except any that an order of spins or orbitals brings, so the crystal may be unstable against one."]}, "run_times": {"relaxation_and_ground_state": ["The learned potential PET-OMat, first guess at the structure, which DFT may not use (14 atoms): 10 s on 4 vCPUs (AMD EPYC).", "r²SCAN single point, 5 runs (14 atoms, spin-polarised): from 21 s (40 k-points) to 72 s (135 k-points, light settings) on 4 vCPUs (Intel Xeon), summing to 3.2 min.", "r²SCAN single point, 12 runs (spin-polarised): from 11 s (28 atoms, 72 k-points, light settings) to 48 s (28 atoms, 192 k-points) on 16 vCPUs, summing to 5.1 min.", "r²SCAN relaxation, 5 runs (spin-polarised): from 11 s (14 atoms, 81 k-points, 5 steps) to 66 s (28 atoms, 84 k-points, 6 steps) on 16 vCPUs, summing to 2.8 min.", "r²SCAN single point with band energies (28 atoms, 192 k-points, bands at 117 k-points, spin-polarised): 81 s on 16 vCPUs (AMD EPYC).", "Together these used 2.7 vCPU-hours."]}}